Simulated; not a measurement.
{"formula": "C17H12O5", "space_group": "P-1", "property": "orbital make-up of the electronic states", "method": {"name": "r²SCAN+rVV10, with Löwdin's projections of the states", "program": "our DFT code", "known_error": "In our tests on 61 crystals, our DFT code and VASP agreed within 0.05 eV on a centre and 1 point on a share nine times in ten, but another choice of orbitals often changes a share by 10 to 60% of itself, and typically moves a centre by 0.1 eV, or by 0.3 for an early metal's d and 0.7 for a metal's p."}, "notes": ["Our DFT code projects the states on free atoms' orbitals, made orthogonal by Löwdin's method, and our own script averages over energy, so counts and shares are approximate.", "A shell's centre is the mean energy of the middle 80% of its filled states, over all its element's atoms, and its marks are the means around their 10% and 90% points. Its count includes its share of the bonds, so a formally empty shell has one too.", "What a shell has below the lowest energy that is counted, as in the 2s bands of N, O and F, is left out, so its count can be short.", "Energies are from the valence-band top, and states are counted down to −12 eV. A shell may have gaps between its marks, so its centre is a mean and needn't be a level. Weight in a distant band can pull a mark far out, and the centre too.", "The shares of the highest filled and the lowest empty state are means over any states that are degenerate with them. Those within 0.3 eV can differ, since a flatter band nearby can outweigh that state.", "The rest of the states lies in shells that aren't named, such as most elements' outer s, or in no orbital, as between the atoms.", "The remaining notes are on the crystal's structure and ground state.", "In a crystal of molecules, the gap in r²SCAN+rVV10 was typically 35 to 45% narrower than by G₀W₀ in our tests."], "caution": "The crystal's structure or ground state is in some doubt; see the notes after the results.", "values": {"filled_shells": {"C 2p": {"electrons_per_atom": 2.6, "centre_eV": -4.98, "lower_mark_eV": -9.4, "upper_mark_eV": -1.0}, "H 1s": {"electrons_per_atom": 0.7, "centre_eV": -5.62, "lower_mark_eV": -9.5, "upper_mark_eV": -3.0}, "O 2p": {"electrons_per_atom": 4.3, "centre_eV": -4.26, "lower_mark_eV": -8.1, "upper_mark_eV": -1.1}}, "shares_within_0.3_eV_of_the_valence_band_top_percent": {"C 2p": 70, "O 2p": 28, "H 1s": 1, "the rest": 1}, "shares_within_0.3_eV_of_the_conduction_band_bottom_percent": {"C 2p": 82, "O 2p": 14, "the rest": 3}, "shares_of_the_highest_filled_state_percent": {"C 2p": 74, "O 2p": 24, "the rest": 1}, "shares_of_the_lowest_empty_state_percent": {"C 2p": 83, "O 2p": 13, "the rest": 3}}, "structure": {"cell": {"a": 3.962, "b": 10.691, "c": 15.124, "alpha": 86.05, "beta": 83.13, "gamma": 84.03}, "sites": [["C", "2i", -0.006, 0.3467, 0.1391], ["C", "2i", 0.0724, 0.7823, 0.8438], ["C", "2i", 0.061, 0.0044, 0.1063], ["C", "2i", 0.1081, 0.5581, 0.7221], ["C", "2i", 0.1007, 0.1324, 0.0959], ["C", "2i", 0.1558, 0.039, 0.8224], ["C", "2i", 0.2109, 0.3842, 0.0686], ["C", "2i", 0.2437, 0.4389, 0.5893], ["C", "2i", 0.2854, 0.448, 0.6787], ["C", "2i", 0.2921, 0.8287, 0.7722], ["C", "2i", 0.2956, 0.8728, 0.5451], ["C", "2i", 0.3313, 0.9559, 0.7613], ["C", "2i", 0.3744, 0.7518, 0.3234], ["C", "2i", 0.3885, 0.3364, 0.5425], ["C", "2i", 0.3855, 0.2947, 0.0081], ["C", "2i", 0.4198, 0.7601, 0.4132], ["C", "2i", 0.4802, 0.3512, 0.7225], ["H", "2i", 0.0936, 0.515, 0.557], ["H", "2i", 0.1583, 0.9623, 0.5636], ["H", "2i", 0.191, 0.1386, 0.8149], ["H", "2i", 0.2033, 0.941, 0.0595], ["H", "2i", 0.1799, 0.7953, 0.5844], ["H", "2i", 0.2192, 0.8269, 0.2913], ["H", "2i", 0.2622, 0.4821, 0.0573], ["H", "2i", 0.3528, 0.3325, 0.4729], ["H", "2i", 0.4373, 0.7634, 0.7272], ["H", "2i", 0.5047, 0.9906, 0.7063], ["H", "2i", 0.484, 0.6436, 0.2079], ["H", "2i", 0.5629, 0.8716, 0.5569], ["O", "2i", 0.0853, 0.3622, 0.3116], ["O", "2i", 0.1778, 0.5612, 0.8086], ["O", "2i", 0.2676, 0.8645, 0.4522], ["O", "2i", 0.3171, 0.1707, 0.0248], ["O", "2i", 0.4073, 0.6832, 0.0556]], "relaxed_in": "r²SCAN+rVV10", "starting_structure": "a measured one from the Crystallography Open Database"}, "ground_state": {"method": "r²SCAN+rVV10", "program": "our DFT code", "energy_above_hull_meV_per_atom": 240, "magnetic_order": "none"}, "notes_on_the_results": {"notes": ["The remaining notes are on the crystal's structure and ground state.", "Its volume ends 8% smaller and its cell's a ends 9% shorter than in the measured structure from which it began. The calculation leaves out thermal and zero-point expansion."]}, "run_times": {"this_property": ["Our DFT code, r²SCAN+rVV10 single point with density of states (68 atoms, 63 k-points, 336-point k-mesh for the density of states): 4.6 min on 16 vCPUs (Intel Xeon)."]}}